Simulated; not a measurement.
{"formula": "CdTe", "space_group": "F-43m", "property": "the optical frequencies, with the atoms that move in each", "method": {"name": "lattice dynamics at Γ, starting from the crystal as relaxed in revTPSS", "program": "VASP 6.6.1", "run_in": "revTPSS", "as_run": ["VASP calculated the vibrations at Γ from displacements in revTPSS, for the relaxed crystal."], "in_general": "The harmonic frequencies at the zone centre of the primitive cell are calculated in the ground state's own method and magnetic order, for a metal or an insulator. They leave out the longitudinal shift, anharmonicity and the rest of the zone, so they can't show that a crystal is stable. Against 15 or more crystals' measurements, r²SCAN's and HSE06's highest frequency was typically 2 or 3% off, more if soft. Our DFT code gives the force constants, or VASP the forces on displaced atoms, from which our own scripts take them. The scripts impose the crystal's symmetry and the acoustic sum rule, and find the modes."}, "notes": ["VASP calculated the vibrations at Γ from displacements in revTPSS, for the relaxed crystal."], "structure": {"cell": {"a": 6.55}, "sites": [["Cd", "4a", 0, 0, 0], ["Te", "4c", 0.25, 0.25, 0.25]], "relaxed_in": "revTPSS", "starting_structure": "a measured one from the Crystallography Open Database"}, "values": {"lowest_optical_vibration_at_Γ_in_cm⁻¹": 132, "highest_vibration_at_Γ_without_the_longitudinal_shift_in_cm⁻¹": 132}, "notes_on_the_results": {"notes": ["Optical vibrations at Γ in cm⁻¹: 132 (×3). Its kinetic energy is 53% Cd and 47% Te. In a polar crystal these are the transverse frequencies.", "Each element's frequency in cm⁻¹, if one of its atoms moved in every primitive cell, all in step, with the other atoms held, as a root mean square over sites and directions: Cd 97 and Te 91. The root mean square of all the frequencies at Γ, with the three acoustic ones as zero, is 94 cm⁻¹."]}, "run_times": {"this_calculation": ["VASP, revTPSS forces in one displaced cell for Γ phonons, 2 runs (2 atoms, 7×7×7 k-mesh): 31 to 35 s each on 16 vCPUs."]}}